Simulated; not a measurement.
{"formula": "Na2C2O4N8·3H2O", "space_group": "C2", "property": "Raman spectrum", "method": {"name": "harmonic modes at Γ, from force constants, Born charges and Raman tensors by perturbation theory in r²SCAN, with Placzek's formula for a powder's areas at 532 nm and 300 K, off resonance", "program": "The DFT code, with our own scripts for the modes, their symmetries and their areas", "known_error": "In our tests on 40 insulators, half of 110 measured Raman lines were met within 1.4%, and nine in ten within 7%; the line of largest area was the one that is measured strongest in 8 of 10 crystals (whose spectra we took from memory), and no efficiency was set against a measured one."}, "notes": ["Strongest means of largest area. Widths aren't calculated, and a narrow line may stand taller.", "Only a few kinds of bond are examined in naming a mode's motion, so it may also stretch others.", "Stability away from Γ wasn't calculated.", "The remaining notes are on the crystal's structure and ground state.", "The gap in r²SCAN is typically 20 to 30% too narrow, by our tests."], "caution": "Some of these results are doubtful; see the notes after them.", "structure": {"cell": {"a": 8.803, "b": 12.433, "c": 6.102, "beta": 129.2}, "sites": [["Na", "4c", 0.2286, 0, 0.5855], ["C", "4c", 0.1064, 0.2753, 0.4206], ["O", "2a", 0, 0.5868, 0], ["O", "4c", 0.0937, 0.9613, 0.8202], ["O", "4c", 0.1599, 0.7394, 0.8611], ["O", "4c", 0.2474, 0.1152, 0.2826], ["N", "4c", 0.0524, 0.3721, 0.4602], ["N", "4c", 0.0564, 0.1808, 0.4633], ["N", "4c", 0.2097, 0.2928, 0.3265], ["N", "4c", 0.2353, 0.7123, 0.7481], ["H", "4c", 0.0571, 0.6347, 0.9425], ["H", "4c", 0.1342, 0.8866, 0.8726], ["H", "4c", 0.1565, 1.0028, 0.9919]], "relaxed_in": "r²SCAN", "starting_structure": "a measured one from the Crystallography Open Database"}, "values": {"lines_allowed_by_symmetry": 72, "strongest_line_cm-1": 1394, "strongest_line_percent_of_area": 23, "strongest_line_efficiency_1e-9_per_cm_per_sr": 780, "total_efficiency_1e-9_per_cm_per_sr": 3400, "lines": [{"frequency_cm-1": 66, "symmetry": "B", "area_percent_of_strongest": 6, "kinetic_energy_and_motion": "O 70%, N 23%; bends C₂O₄N₈ groups"}, {"frequency_cm-1": 86, "symmetry": "B", "area_percent_of_strongest": 12, "kinetic_energy_and_motion": "N 68%, O 19%; turns C₂O₄N₈ groups"}, {"frequency_cm-1": 88, "symmetry": "B", "area_percent_of_strongest": "<1", "kinetic_energy_and_motion": "O 56%, N 22%, Na 20%"}, {"frequency_cm-1": 99, "symmetry": "B", "area_percent_of_strongest": 8, "kinetic_energy_and_motion": "O 60%, N 33%; turns C₂O₄N₈ groups"}, {"frequency_cm-1": 106, "symmetry": "A", "area_percent_of_strongest": 36, "kinetic_energy_and_motion": "O 74%, N 19%; turns C₂O₄N₈ groups"}, {"frequency_cm-1": 114, "symmetry": "B", "area_percent_of_strongest": 1, "kinetic_energy_and_motion": "N 55%, O 31%"}, {"frequency_cm-1": 116, "symmetry": "A", "area_percent_of_strongest": "<1", "kinetic_energy_and_motion": "O 56%, Na 30%"}, {"frequency_cm-1": 127, "symmetry": "A", "area_percent_of_strongest": 9, "kinetic_energy_and_motion": "O 90%; bends C₂O₄N₈ groups"}, {"frequency_cm-1": 133, "symmetry": "B", "area_percent_of_strongest": 3, "kinetic_energy_and_motion": "O 46%, N 31%, Na 19%"}, {"frequency_cm-1": 140, "symmetry": "A", "area_percent_of_strongest": 6, "kinetic_energy_and_motion": "O 48%, Na 34%"}, {"frequency_cm-1": 160, "symmetry": "B", "area_percent_of_strongest": "<1", "kinetic_energy_and_motion": "Na 71%, O 19%"}, {"frequency_cm-1": 160, "symmetry": "A", "area_percent_of_strongest": 1, "kinetic_energy_and_motion": "N 62%, O 16%, C 16%; bends C₂O₄N₈ groups"}, {"frequency_cm-1": 175, "symmetry": "A", "area_percent_of_strongest": "<1", "kinetic_energy_and_motion": "O 45%, Na 42%"}, {"frequency_cm-1": 181, "symmetry": "B", "area_percent_of_strongest": 2, "kinetic_energy_and_motion": "O 61%, Na 22%; shifts H₂O groups"}, {"frequency_cm-1": 185, "symmetry": "A", "area_percent_of_strongest": "<1", "kinetic_energy_and_motion": "O 49%, Na 35%"}, {"frequency_cm-1": 191, "symmetry": "B", "area_percent_of_strongest": "<1", "kinetic_energy_and_motion": "N 49%, O 42%; bends C₂O₄N₈ groups"}, {"frequency_cm-1": 197, "symmetry": "A", "area_percent_of_strongest": 1, "kinetic_energy_and_motion": "Na 42%, O 38%, N 15%"}, {"frequency_cm-1": 200, "symmetry": "B", "area_percent_of_strongest": "<1", "kinetic_energy_and_motion": "O 69%; shifts H₂O groups"}, {"frequency_cm-1": 208, "symmetry": "B", "area_percent_of_strongest": "<1", "kinetic_energy_and_motion": "Na 48%, O 47%"}, {"frequency_cm-1": 213, "symmetry": "A", "area_percent_of_strongest": "<1", "kinetic_energy_and_motion": "O 67%, Na 19%; shifts H₂O groups"}, {"frequency_cm-1": 224, "symmetry": "B", "area_percent_of_strongest": "<1", "kinetic_energy_and_motion": "O 77%; shifts H₂O groups"}, {"frequency_cm-1": 232, "symmetry": "A", "area_percent_of_strongest": "<1", "kinetic_energy_and_motion": "O 68%, Na 24%; shifts H₂O groups"}, {"frequency_cm-1": 267, "symmetry": "B", "area_percent_of_strongest": "<1", "kinetic_energy_and_motion": "O 58%, N 30%; bends C₂O₄N₈ groups"}, {"frequency_cm-1": 273, "symmetry": "B", "area_percent_of_strongest": "<1", "kinetic_energy_and_motion": "O 49%, Na 45%"}, {"frequency_cm-1": 279, "symmetry": "A", "area_percent_of_strongest": "<1", "kinetic_energy_and_motion": "O 50%, Na 41%"}, {"frequency_cm-1": 336, "symmetry": "A", "area_percent_of_strongest": 7, "kinetic_energy_and_motion": "O 45%, N 44%; bends C₂O₄N₈ groups"}, {"frequency_cm-1": 383, "symmetry": "A", "area_percent_of_strongest": 2, "kinetic_energy_and_motion": "N 98%; bends C₂O₄N₈ groups"}, {"frequency_cm-1": 412, "symmetry": "A", "area_percent_of_strongest": 6, "kinetic_energy_and_motion": "O 59%, N 35%; bends C₂O₄N₈ groups"}, {"frequency_cm-1": 443, "symmetry": "A", "area_percent_of_strongest": "<1", "kinetic_energy_and_motion": "N 74%, C 23%; bends C₂O₄N₈ groups"}, {"frequency_cm-1": 450, "symmetry": "B", "area_percent_of_strongest": 1, "kinetic_energy_and_motion": "N 50%, O 29%, C 17%; bends C₂O₄N₈ groups"}, {"frequency_cm-1": 465, "symmetry": "B", "area_percent_of_strongest": "<1", "kinetic_energy_and_motion": "H 92%; turns H₂O groups"}, {"frequency_cm-1": 524, "symmetry": "B", "area_percent_of_strongest": "<1", "kinetic_energy_and_motion": "H 74%; turns H₂O groups"}, {"frequency_cm-1": 543, "symmetry": "B", "area_percent_of_strongest": "<1", "kinetic_energy_and_motion": "O 43%, N 28%, H 25%; bends C₂O₄N₈ groups"}, {"frequency_cm-1": 550, "symmetry": "A", "area_percent_of_strongest": "<1", "kinetic_energy_and_motion": "H 89%; turns H₂O groups"}, {"frequency_cm-1": 575, "symmetry": "B", "area_percent_of_strongest": "<1", "kinetic_energy_and_motion": "C 73%, N 25%; bends C₂O₄N₈ groups"}, {"frequency_cm-1": 615, "symmetry": "B", "area_percent_of_strongest": "<1", "kinetic_energy_and_motion": "H 83%; turns H₂O groups"}, {"frequency_cm-1": 617, "symmetry": "A", "area_percent_of_strongest": "<1", "kinetic_energy_and_motion": "H 93%; turns H₂O groups"}, {"frequency_cm-1": 673, "symmetry": "B", "area_percent_of_strongest": "<1", "kinetic_energy_and_motion": "N 87%; bends C₂O₄N₈ groups"}, {"frequency_cm-1": 702, "symmetry": "B", "area_percent_of_strongest": "<1", "kinetic_energy_and_motion": "H 95%; turns H₂O groups"}, {"frequency_cm-1": 703, "symmetry": "A", "area_percent_of_strongest": "<1", "kinetic_energy_and_motion": "H 72%; turns H₂O groups"}, {"frequency_cm-1": 739, "symmetry": "A", "area_percent_of_strongest": "<1", "kinetic_energy_and_motion": "H 88%; turns H₂O groups"}, {"frequency_cm-1": 747, "symmetry": "B", "area_percent_of_strongest": "<1", "kinetic_energy_and_motion": "H 91%; turns H₂O groups"}, {"frequency_cm-1": 758, "symmetry": "A", "area_percent_of_strongest": "<1", "kinetic_energy_and_motion": "O 41%, N 28%, H 27%; bends C₂O₄N₈ groups"}, {"frequency_cm-1": 760, "symmetry": "B", "area_percent_of_strongest": "<1", "kinetic_energy_and_motion": "N 84%; bends C₂O₄N₈ groups"}, {"frequency_cm-1": 771, "symmetry": "A", "area_percent_of_strongest": 6, "kinetic_energy_and_motion": "N 69%, O 23%; bends C₂O₄N₈ groups"}, {"frequency_cm-1": 776, "symmetry": "A", "area_percent_of_strongest": 26, "kinetic_energy_and_motion": "N 71%, O 21%; bends C₂O₄N₈ groups"}, {"frequency_cm-1": 787, "symmetry": "B", "area_percent_of_strongest": "<1", "kinetic_energy_and_motion": "O 58%, N 39%; bends C₂O₄N₈ groups"}, {"frequency_cm-1": 836, "symmetry": "A", "area_percent_of_strongest": "<1", "kinetic_energy_and_motion": "C 56%, N 43%; bends C₂O₄N₈ groups"}, {"frequency_cm-1": 902, "symmetry": "A", "area_percent_of_strongest": 6, "kinetic_energy_and_motion": "N 81%; stretches C–N symmetrically"}, {"frequency_cm-1": 920, "symmetry": "B", "area_percent_of_strongest": "<1", "kinetic_energy_and_motion": "N 76%, O 22%; bends C₂O₄N₈ groups"}, {"frequency_cm-1": 1024, "symmetry": "A", "area_percent_of_strongest": 29, "kinetic_energy_and_motion": "N 46%, C 33%, O 20%"}, {"frequency_cm-1": 1049, "symmetry": "B", "area_percent_of_strongest": "<1", "kinetic_energy_and_motion": "N 99%; stretches C–N"}, {"frequency_cm-1": 1068, "symmetry": "A", "area_percent_of_strongest": "<1", "kinetic_energy_and_motion": "N 57%, O 30%; stretches N–N"}, {"frequency_cm-1": 1088, "symmetry": "B", "area_percent_of_strongest": "<1", "kinetic_energy_and_motion": "O 47%, N 41%"}, {"frequency_cm-1": 1298, "symmetry": "A", "area_percent_of_strongest": 6, "kinetic_energy_and_motion": "N 73%, C 19%"}, {"frequency_cm-1": 1302, "symmetry": "B", "area_percent_of_strongest": "<1", "kinetic_energy_and_motion": "N 93%"}, {"frequency_cm-1": 1340, "symmetry": "A", "area_percent_of_strongest": 14, "kinetic_energy_and_motion": "N 60%, C 27%"}, {"frequency_cm-1": 1380, "symmetry": "B", "area_percent_of_strongest": 2, "kinetic_energy_and_motion": "N 50%, C 33%, O 17%"}, {"frequency_cm-1": 1394, "symmetry": "A", "area_percent_of_strongest": 100, "kinetic_energy_and_motion": "N 56%, C 41%; stretches C–N antisymmetrically"}, {"frequency_cm-1": 1396, "symmetry": "B", "area_percent_of_strongest": "<1", "kinetic_energy_and_motion": "N 49%, C 35%"}, {"frequency_cm-1": 1423, "symmetry": "A", "area_percent_of_strongest": 29, "kinetic_energy_and_motion": "N 72%, O 22%; stretches N–O antisymmetrically"}, {"frequency_cm-1": 1474, "symmetry": "B", "area_percent_of_strongest": 3, "kinetic_energy_and_motion": "C 64%, N 34%; stretches C–N antisymmetrically"}, {"frequency_cm-1": 1501, "symmetry": "A", "area_percent_of_strongest": 84, "kinetic_energy_and_motion": "N 88%; stretches N–N"}, {"frequency_cm-1": 1611, "symmetry": "B", "area_percent_of_strongest": "<1", "kinetic_energy_and_motion": "H 92%; bends H₂O groups"}, {"frequency_cm-1": 1625, "symmetry": "A", "area_percent_of_strongest": "<1", "kinetic_energy_and_motion": "H 93%; bends H₂O groups"}, {"frequency_cm-1": 1688, "symmetry": "A", "area_percent_of_strongest": "<1", "kinetic_energy_and_motion": "H 93%; bends H₂O groups"}, {"frequency_cm-1": 3496, "symmetry": "A", "area_percent_of_strongest": 5, "kinetic_energy_and_motion": "H 96%; stretches O–H symmetrically"}, {"frequency_cm-1": 3520, "symmetry": "B", "area_percent_of_strongest": 3, "kinetic_energy_and_motion": "H 93%; stretches O–H antisymmetrically"}, {"frequency_cm-1": 3553, "symmetry": "B", "area_percent_of_strongest": 1, "kinetic_energy_and_motion": "H 95%; stretches O–H"}, {"frequency_cm-1": 3559, "symmetry": "A", "area_percent_of_strongest": 5, "kinetic_energy_and_motion": "H 95%; stretches O–H"}, {"frequency_cm-1": 3696, "symmetry": "A", "area_percent_of_strongest": 3, "kinetic_energy_and_motion": "H 93%; stretches O–H"}, {"frequency_cm-1": 3701, "symmetry": "B", "area_percent_of_strongest": 2, "kinetic_energy_and_motion": "H 93%; stretches O–H"}], "optical_modes_by_where_symmetry_allows_them": {"Raman and infrared": "36A + 36B"}, "mean_electronic_permittivity": 2.86}, "ground_state": {"method": "r²SCAN", "program": "dft", "energy_above_hull_meV_per_atom": 477, "magnetic_order": "none"}, "notes_on_the_results": {"notes": ["The line at 1501 cm⁻¹ is 84% as strong as the strongest, so a small error could make them change places.", "In the vibration at 1394 cm⁻¹, with the largest move of an atom taken as 0.1 Å, the first-order changes of length include −0.05 to +0.05 Å for N–O (1.25 to 1.27 Å long), −0.08 to −0.03 Å for N–N (1.29 to 1.32 Å long, and changing most at 1.31), −0.08 to +0.19 Å for C–N (1.34 to 1.37 Å long, and changing most at 1.37), 0.00 to +0.02 Å for Na–O (2.35 to 2.43 Å long, and changing most at 2.43) and 0.00 to +0.02 Å for Na–N (2.55 to 2.65 Å long, and changing most at 2.65).", "For the three strongest lines, the sites with at least 15% of the kinetic energy are: C (41%) and N3 (39%) in the A line at 1394 cm⁻¹; N1 (67%) and N2 (15%) in the A line at 1501 cm⁻¹; O4 (36%), O3 (34%) and N4 (17%) in the A line at 106 cm⁻¹. An element's sites are numbered in the structure's order.", "With a least direct gap of only 1.80 eV in r²SCAN, the Raman strengths are rough, and in our test a gap of 1.2 eV gave ZnO the wrong strongest line. They grow fast as a gap narrows, so any error in the gap shows in them, and a laser of 2.33 eV that is near the real gap, or above it, gives other strengths, by resonance.", "Polar modes are given at their transverse frequencies, with only the Raman area that is scattered within about 15 cm⁻¹ of those. Their longitudinal and oblique waves scatter at other frequencies, up to 3712 cm⁻¹, and are left out of the lines, the total and the shares."]}, "run_times": {"this_property": ["r²SCAN DFPT Γ-point phonons, permittivity and Born charges with their ground state (25 atoms, 60 k-points, further k-points of its own for the field's response): 83 s on 16 vCPUs (AMD EPYC).", "r²SCAN DFPT Raman tensors and χ⁽²⁾ with their ground state (25 atoms, 4×4×4 k-mesh, further k-points of its own for the field's response): 86 s on 16 vCPUs (AMD EPYC).", "Together these used 45 vCPU-minutes."]}}